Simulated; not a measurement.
{"formula": "LaRu1.5Pt0.5", "space_group": "Fd-3m", "property": "random alloy", "of": {"alloy": "La(Ru1-xPtx)2", "x": 0.25}, "method": {"name": "r²SCAN on a special quasirandom cell of 48 atoms, at 0 K and without the entropy of mixing", "program": "The DFT code, and icet 4.0 for the arrangement", "known_error": "We have no test on such alloys, and in our tests on eight alloys of two metals, the mixing energy missed the measured or fitted one by 17 meV per atom on average, and by 48 in Cu–Au."}, "notes": ["In our tests on metals, r²SCAN made strong magnets' moments 14% too large on average, and gave moments to many that have no magnetic order, which can also shift a mixing energy.", "Spin–orbit coupling is left out, though it is strong on Ru, and can change or remove the moments, and with them the order and any gap.", "The distances are means over each shared site's 6 nearest atoms.", "The formation energy is relative to double hcp La, fcc Pt and hcp Ru."], "values": {"mixing_energy_meV_per_atom": -38.1, "interaction_parameter_eV_per_shared_site": -0.305, "formation_energy_eV_per_atom": -0.403, "net_spin_moment_μB_per_atom": null, "mean_sizes_of_spin_moments_in_atomic_spheres_μB": {"Ru": 0.2}, "density_g_per_cm3": 11.2, "volume_Å3_per_atom": 19.19, "volume_above_vegards_law_percent": 0.0, "mean_nearest_neighbour_distances_Å": {"Ru–Ru": 2.71, "Ru–Pt": 2.77, "Pt–Pt": 2.76}}, "structure": {"origin_choice": 2, "cell": {"a": 7.723}, "sites": [["La", "8a", 0.125, 0.125, 0.125], [{"Ru": 0.75, "Pt": 0.25}, "16d", 0.5, 0.5, 0.5]], "relaxed_in": "r²SCAN", "starting_structure": "one between the relaxed LaRu2 and LaPt2, both begun in the structure of LaRu2, which is a measured one from the Crystallography Open Database"}, "ground_state": {"method": "r²SCAN", "program": "dft", "energy_above_hull_meV_per_atom": 103}, "notes_on_the_results": {"notes": ["By a learned potential, LaRu2 would distort in this structure and gain 2 meV per atom. Its energy and volume leave that out, while the alloy's cell was free to distort, so the mixing energy may be too low, and the departure from Vegard's law may be the distortion's.", "Among measured and predicted phases the hull is of LaPt (Cmcm), LaRu (P6_3/mmc) and Ru, and lies 141 meV per atom below the end members in this structure, from which the mixing energy is taken.", "The mixing energy takes the end members on the cell's own k-points, and would be −38.3 meV per atom with them on their usual meshes. In our tests on small cells of metals, the k-points left errors of up to 4 meV per atom in the mixing energy.", "The cell's spins were started in the antiferromagnetic order that was found for LaRu2. No other start was tried, so a lower state may exist, and a real alloy's spins may be disordered. The mixing energy is taken from each end member's own lowest state, which for LaPt2 has no moments.", "Of its spins, 3 of the 10 on Ru ended reversed.", "The cell's net moment of 0.04 μB per atom doesn't count as a value, since it depends on how this one arrangement shares the atoms between the two directions of spin.", "The structure is the supercell's average, in LaRu2's symmetry, and the atoms lie up to 0.26 Å from its sites. A learned potential took the relaxation's first steps, and DFT finished it."]}, "run_times": {"this_property": ["r²SCAN single point, 12 runs: from 5 s (6 atoms, 7×7×7 k-mesh, light settings) to 53 s (12 atoms, 216 k-points, spin-polarised, light settings) on 4 vCPUs, summing to 3.2 min.", "r²SCAN single point, 3 runs (12 atoms, spin-polarised): from 8 s (256 k-points, light settings) to 23 s (512 k-points) on 16 vCPUs (AMD EPYC), summing to 44 s.", "r²SCAN relaxation, 2 runs (6 atoms, 7×7×7 k-mesh, spin-polarised): 11 s (4 steps) and 13 s (5 steps) on 4 vCPUs (AMD EPYC).", "r²SCAN relaxation (12 atoms, 512 k-points, spin-polarised, 9 steps): 58 s on 16 vCPUs (AMD EPYC).", "r²SCAN single point with band energies (12 atoms, 512 k-points, bands at 98 k-points, spin-polarised): 36 s on 16 vCPUs (AMD EPYC).", "The learned potential PET-MAD, first guess at the structure, which DFT may not use (6 atoms): 14 s on 4 vCPUs (AMD EPYC).", "r²SCAN single point, 7 runs (6 atoms): from 7 s (7×7×7 k-mesh, light settings) to 12 s (10×10×10 k-mesh) on 4 vCPUs (Intel Xeon), summing to 72 s.", "r²SCAN single point, 2 runs (spin-polarised): 42 s (12 atoms, 500 k-points) and 24 min (48 atoms, 5×5×5 k-mesh) on 16 vCPUs (Intel Xeon).", "r²SCAN relaxation, 2 runs (6 atoms): 9 s (5×5×5 k-mesh, 5 steps) and 10 s (7×7×7 k-mesh, 4 steps) on 4 vCPUs (Intel Xeon).", "r²SCAN relaxation (48 atoms, 60 k-points, spin-polarised, 5 steps): 40 min on 16 vCPUs (Intel Xeon).", "r²SCAN single point with band energies, 4 runs (6 atoms, 7×7×7 k-mesh): from 10 s (bands at 38 k-points) to 28 s (bands at 72 k-points) on 4 vCPUs (Intel Xeon), summing to 76 s.", "The learned potential PET-OMat, relaxations of the shaken end members, with the choice of their supercell (48 atoms): 38 s on 4 vCPUs (Intel Xeon).", "icet and the learned potential PET-OMat, search for a special quasirandom structure, and its relaxation to start DFT from (48 atoms): 25 s on 4 vCPUs (Intel Xeon).", "r²SCAN relaxation, unconverged, 2 runs (48 atoms, 60 k-points, spin-polarised, 6 steps): 53 to 84 min each on 16 vCPUs (Intel Xeon).", "Together these used 55 vCPU-hours.", "Its runs, timed or not, include those on its pure end members."]}}